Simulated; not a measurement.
{"material": "amorphous SiO₂/largely crystalline HfO₂ with an oxide layer of 75% Nb and 25% Ac", "family": "dipole layers between amorphous silica and largely crystalline hafnia", "design": {"dopant": "Ac", "codopant": "Nb", "share": 75}, "added_cations_1e14_per_cm2": {"Ac": 1.81, "Nb": 5.44}, "method": "Learned potentials made this structure. NEP89 quenched the two films, and PET-MAD relaxed them, and then, with every mass set to 25 u, melted the middle of the stack at 5000 K, held it at 3200 K for 4.5 ps, cooled it to 1400 K in 9 ps and then to 100 K, and relaxed it. r²SCAN at 500 eV (PAW, Γ point, dipole correction) then relaxed it for up to 12 steps, towards 0.12 eV/Å. Atoms tagged 0 stayed where the potentials put them, and those tagged 2 moved as one body. The undoped stacks' and crystalline oxides' values were calculated beforehand in the DFT code, with the same PAW files. A threshold shift is the vacuum step of a blank, which is the same stack with a layer of HfO₂, less this stack's.", "check_against_measurements": "This method missed its check: for six elements, differences between mean shifts were 0.32 V off, where 0.25 was allowed and predicting no change gives 0.44. That supports a large change's direction, and not its size. The other quantities are unchecked. No measured shift was compared for Ac. No measured shift was compared for Nb.", "limits": "There is no silicon channel, gate metal or fixed charge, and the layer was put at the interface by hand. The potentials have no explicit long-range electrostatics. PET-MAD's energies favour large dipoles more than r²SCAN's do, so it probably exaggerates differences between layers. The slab's free faces can set its gap. The melt's height is fixed by an assumed volume for each oxide, which the added thickness mostly repeats.", "note": "This is one small glass. Its step scatters from glass to glass by 0.6 to 1.2 V, depending on the layer, so only the mean of many is a prediction. A state's shares are as the DFT code divides it among the atoms, and another division would give other shares.", "zero_of_the_shifts": "The blank only adds HfO₂ to HfO₂, which should shift nothing, yet its vacuum step lies 0.26 ± 0.05 V from that of the stack with no layer, for an unknown cause. So the zero of these shifts is unsure by about that much, and those from the blank were mostly more negative than the measured ones. This layer's mean shift is negative from the blank and positive from the stack with no layer, so the calculation doesn't show which way it moves a threshold.", "threshold_shift_of_all_cells_V": {"mean": -0.181, "standard_error": 0.074, "cells": 128, "mean_from_the_stack_with_no_layer": 0.084}, "r2SCAN": {"vacuum_step_hafnia_less_silica_eV": -1.68, "slab_gap_eV": 3.134, "highest_filled_state_shares": {"Si": 0.0, "O": 0.95, "Hf": 0.03, "Nb": 0.01, "Ac": 0.0}, "lowest_empty_state_shares": {"Si": 0.0, "O": 0.31, "Hf": 0.06, "Nb": 0.63, "Ac": 0.0}, "threshold_shift_V": 0.432, "largest_force_left_eV_per_angstrom": 0.137, "dopants": {"Ac": {"effective_coordination_number": 5.74, "oxygen_bond_angstrom": 2.574, "share_of_its_oxygens_on_Si": 0.18, "share_of_its_oxygens_on_Hf": 0.73}, "Nb": {"effective_coordination_number": 5.02, "oxygen_bond_angstrom": 1.953, "share_of_its_oxygens_on_Si": 0.29, "share_of_its_oxygens_on_Hf": 0.64}}, "Si_O_Si_bridges": 42, "oxygens_on_one_Si": 12, "O_O_bonds": 0}, "structure_from_the_learned_potentials": {"cell_angstrom": [10.5, 10.5, 30.0], "elements": "Si O O O O O O Si O Si O O Si O Si Si O O O O O O O Si O Si Si Si O Si O O Si O Si O O O Si Si O O O O O O Si Si O O O O O O Si Si O O O O O Si Si O O O O Si O Si O Si Hf O O Hf O O Hf Hf Hf O O Hf O O Hf O O O O O O Hf Hf O O Hf O O O O O O O O Hf O O Hf O O Hf Hf O O Hf O O O O O O Hf O Hf O O O Hf O O O Hf Hf Hf Hf O O O O O Hf Hf O O O Nb O O O O O O O O Nb O Nb O Nb O Nb O Nb O O O Ac Ac", "tags": "11101010101011101001100101010110001111101001011000011100110100110100000121111222111222112121221211121112111222122122121122212111121221212121222211111111111111111111111111", "positions_angstrom": [[7.585, 2.457, 10.685], [2.534, 8.915, 12.436], [10.191, 0.131, 10.79], [4.388, 4.452, 6.261], [1.949, 6.557, 11.401], [7.135, 4.186, 6.194], [2.491, 1.796, 12.454], [8.097, 5.47, 6.569], [8.943, 2.211, 9.85], [2.338, 1.19, 6.005], [6.43, 1.537, 9.973], [5.652, 2.505, 7.638], [5.585, 7.302, 9.814], [7.033, 6.573, 10.035], [5.58, 6.163, 13.508], [0.326, 8.301, 8.63], [8.118, 9.191, 11.742], [5.387, 7.601, 8.239], [7.51, 8.94, 7.172], [6.334, 2.261, 14.41], [0.921, 3.357, 14.665], [2.685, 3.723, 7.973], [7.8, 0.941, 7.762], [10.292, 1.731, 10.539], [9.202, 10.196, 5.617], [5.45, 3.316, 13.585], [0.176, 9.542, 5.948], [0.192, 3.407, 16.149], [9.549, 5.746, 5.868], [3.454, 2.658, 11.445], [6.209, 10.025, 13.137], [5.148, 8.707, 5.977], [6.307, 1.23, 8.41], [0.181, 9.492, 7.562], [1.598, 8.149, 11.378], [3.055, 4.24, 11.358], [9.462, 8.392, 9.538], [4.34, 6.359, 10.25], [7.327, 5.158, 9.305], [5.132, 10.328, 6.233], [7.796, 1.96, 12.178], [1.743, 5.409, 6.033], [5.978, 4.854, 8.475], [4.908, 2.66, 12.189], [0.517, 6.892, 7.84], [3.414, 2.092, 9.903], [3.369, 5.818, 11.422], [0.481, 6.482, 6.266], [0.49, 7.967, 5.48], [2.345, 2.781, 5.548], [3.814, 0.568, 5.688], [5.684, 8.595, 10.817], [1.527, 8.526, 9.75], [0.019, 2.403, 12.029], [2.765, 4.144, 6.403], [6.256, 7.944, 6.908], [7.405, 4.056, 10.477], [6.496, 7.406, 13.04], [8.501, 5.274, 8.145], [4.196, 3.844, 14.51], [6.557, 0.323, 5.57], [7.849, 10.387, 6.501], [6.586, 8.795, 12.16], [0.06, 8.32, 11.924], [1.267, 0.123, 5.376], [0.926, 2.337, 9.595], [5.297, 0.058, 7.859], [2.272, 2.344, 8.718], [1.971, 1.234, 7.589], [5.749, 4.013, 7.084], [7.004, 6.656, 6.289], [9.537, 9.141, 10.98], [9.924, 2.236, 24.189], [4.078, 0.665, 20.819], [1.61, 0.215, 20.953], [0.17, 5.294, 20.529], [9.95, 3.333, 20.375], [3.526, 3.985, 24.616], [2.083, 7.483, 23.094], [4.674, 5.733, 24.182], [6.202, 10.305, 17.075], [7.156, 7.381, 20.934], [2.09, 8.017, 20.746], [9.922, 5.735, 24.198], [5.924, 5.734, 22.597], [5.966, 0.483, 24.563], [3.898, 2.636, 20.517], [7.129, 0.646, 20.997], [8.774, 7.486, 24.624], [4.635, 8.0, 20.255], [8.777, 0.492, 24.624], [2.514, 0.021, 17.994], [8.775, 3.984, 24.619], [4.673, 9.23, 24.188], [0.049, 9.211, 20.529], [0.673, 9.228, 22.612], [7.57, 0.861, 18.16], [7.561, 0.852, 13.817], [5.134, 6.302, 15.086], [0.717, 3.987, 24.562], [9.962, 7.255, 20.751], [3.076, 3.459, 16.9], [5.422, 2.549, 19.341], [3.201, 9.232, 22.8], [4.34, 4.97, 20.228], [2.768, 7.856, 18.118], [8.638, 7.437, 19.056], [8.453, 2.236, 22.8], [0.717, 0.485, 24.562], [7.339, 7.485, 23.091], [7.682, 10.483, 15.65], [3.526, 7.483, 24.615], [9.924, 9.234, 24.199], [3.203, 6.657, 19.61], [8.452, 9.237, 22.813], [3.198, 5.734, 22.799], [0.969, 7.091, 17.25], [0.68, 2.234, 22.607], [9.174, 5.44, 19.198], [2.358, 2.252, 19.251], [0.672, 5.738, 22.61], [3.204, 2.232, 22.806], [5.967, 3.99, 24.562], [7.304, 2.232, 19.615], [3.526, 0.481, 24.619], [6.442, 9.333, 20.451], [2.202, 0.821, 15.129], [1.422, 5.832, 19.109], [0.284, 4.839, 16.913], [7.34, 0.486, 23.096], [10.212, 0.788, 19.492], [8.451, 5.736, 22.809], [5.966, 7.48, 24.558], [6.202, 5.583, 20.466], [7.337, 3.986, 23.09], [3.333, 9.678, 19.739], [4.672, 2.233, 24.195], [5.206, 8.61, 16.222], [5.926, 2.24, 22.612], [7.203, 3.982, 20.956], [0.716, 7.486, 24.572], [5.927, 9.229, 22.605], [2.088, 3.983, 23.09], [2.089, 0.482, 23.091], [0.947, 8.589, 15.937], [2.355, 6.185, 15.777], [0.688, 2.074, 16.935], [2.814, 1.456, 16.846], [7.736, 3.64, 18.212], [4.569, 5.888, 17.498], [0.104, 8.595, 18.589], [9.074, 3.406, 15.993], [6.822, 6.271, 18.634], [5.273, 9.948, 18.894], [7.366, 5.803, 16.13], [9.407, 6.872, 17.231], [3.711, 4.967, 16.006], [1.944, 3.869, 21.057], [8.66, 4.892, 17.253], [8.502, 9.264, 19.98], [0.895, 1.825, 13.584], [4.594, 1.012, 16.564], [0.791, 2.037, 20.369], [6.248, 4.716, 13.242], [6.096, 7.013, 16.887], [9.902, 0.843, 14.152], [7.26, 8.478, 17.661], [4.105, 6.253, 12.819], [2.948, 8.798, 14.736], [9.772, 10.472, 16.995]]}, "structure_after_r2SCAN": {"cell_angstrom": [10.5, 10.5, 30.0], "elements": "Si O O O O O O Si O Si O O Si O Si Si O O O O O O O Si O Si Si Si O Si O O Si O Si O O O Si Si O O O O O O Si Si O O O O O O Si Si O O O O O Si Si O O O O Si O Si O Si Hf O O Hf O O Hf Hf Hf O O Hf O O Hf O O O O O O Hf Hf O O Hf O O O O O O O O Hf O O Hf O O Hf Hf O O Hf O O O O O O Hf O Hf O O O Hf O O O Hf Hf Hf Hf O O O O O Hf Hf O O O Nb O O O O O O O O Nb O Nb O Nb O Nb O Nb O O O Ac Ac", "tags": "11101010101011101001100101010110001111101001011000011100110100110100000121111222111222112121221211121112111222122122121122212111121221212121222211111111111111111111111111", "positions_angstrom": [[7.579, 2.495, 10.642], [2.545, 8.906, 12.35], [10.125, 0.136, 10.699], [4.388, 4.452, 6.261], [1.87, 6.546, 11.325], [7.135, 4.186, 6.194], [2.476, 1.838, 12.439], [8.097, 5.47, 6.569], [8.918, 2.257, 9.778], [2.338, 1.19, 6.005], [6.426, 1.55, 9.967], [5.652, 2.505, 7.638], [5.532, 7.292, 9.801], [6.984, 6.576, 10.046], [5.504, 6.206, 13.423], [0.326, 8.301, 8.63], [8.076, 9.187, 11.678], [5.387, 7.601, 8.239], [7.51, 8.94, 7.172], [6.264, 2.272, 14.364], [0.835, 3.474, 14.487], [2.685, 3.723, 7.973], [7.8, 0.941, 7.762], [10.254, 1.735, 10.46], [9.202, 10.196, 5.617], [5.412, 3.36, 13.54], [0.176, 9.542, 5.948], [0.009, 3.564, 15.915], [9.549, 5.746, 5.868], [3.431, 2.673, 11.405], [6.156, 10.09, 13.009], [5.148, 8.707, 5.977], [6.307, 1.23, 8.41], [0.181, 9.492, 7.562], [1.573, 8.15, 11.337], [2.972, 4.228, 11.245], [9.447, 8.357, 9.51], [4.254, 6.354, 10.129], [7.322, 5.18, 9.301], [5.132, 10.328, 6.233], [7.794, 2.022, 12.132], [1.743, 5.409, 6.033], [5.978, 4.854, 8.475], [4.895, 2.731, 12.123], [0.517, 6.892, 7.84], [3.404, 2.057, 9.887], [3.289, 5.804, 11.3], [0.481, 6.482, 6.266], [0.49, 7.967, 5.48], [2.345, 2.781, 5.548], [3.814, 0.568, 5.688], [5.609, 8.597, 10.777], [1.521, 8.551, 9.723], [-0.012, 2.392, 11.938], [2.765, 4.144, 6.403], [6.256, 7.944, 6.908], [7.395, 4.091, 10.479], [6.439, 7.446, 12.989], [8.501, 5.274, 8.145], [4.113, 3.874, 14.406], [6.557, 0.323, 5.57], [7.849, 10.387, 6.501], [6.535, 8.823, 12.094], [0.04, 8.357, 11.886], [1.267, 0.123, 5.376], [0.905, 2.351, 9.547], [5.297, 0.058, 7.859], [2.272, 2.344, 8.718], [1.971, 1.234, 7.589], [5.749, 4.013, 7.084], [7.004, 6.656, 6.289], [9.502, 9.141, 10.933], [9.696, 2.336, 23.837], [3.996, 0.635, 20.634], [1.471, 0.357, 20.638], [-0.056, 5.348, 20.192], [9.654, 3.29, 19.937], [3.298, 4.085, 24.263], [1.856, 7.584, 22.742], [4.447, 5.833, 23.83], [6.045, 10.49, 16.868], [6.985, 7.474, 20.58], [1.961, 8.131, 20.379], [9.694, 5.836, 23.845], [5.696, 5.834, 22.245], [5.738, 0.583, 24.211], [4.081, 2.574, 20.273], [7.004, 0.722, 20.67], [8.546, 7.587, 24.272], [4.515, 7.979, 19.824], [8.55, 0.592, 24.271], [2.257, 0.084, 17.823], [8.547, 4.084, 24.267], [4.445, 9.331, 23.835], [-0.085, 9.31, 20.182], [0.446, 9.329, 22.26], [7.477, 0.915, 17.937], [7.51, 0.885, 13.72], [4.88, 6.451, 14.936], [0.489, 4.087, 24.21], [9.817, 7.327, 20.447], [2.887, 3.594, 16.768], [5.533, 2.512, 19.112], [2.974, 9.332, 22.448], [4.149, 4.971, 19.914], [2.585, 7.892, 17.694], [8.497, 7.521, 18.796], [8.225, 2.337, 22.448], [0.49, 0.586, 24.21], [7.111, 7.586, 22.738], [7.571, 10.424, 15.496], [3.298, 7.584, 24.262], [9.697, 9.335, 23.847], [3.043, 6.695, 19.187], [8.224, 9.338, 22.461], [2.97, 5.834, 22.446], [0.733, 7.148, 16.938], [0.453, 2.335, 22.254], [9.013, 5.508, 18.842], [2.401, 2.322, 19.053], [0.444, 5.838, 22.258], [2.977, 2.333, 22.453], [5.739, 4.09, 24.21], [7.53, 2.322, 19.365], [3.299, 0.582, 24.266], [6.351, 9.43, 19.986], [1.957, 0.904, 15.07], [1.219, 5.934, 18.809], [0.041, 5.018, 16.636], [7.112, 0.587, 22.743], [10.062, 0.891, 19.215], [8.223, 5.837, 22.457], [5.738, 7.58, 24.206], [5.977, 5.691, 20.129], [7.109, 4.087, 22.738], [3.184, 9.73, 19.497], [4.445, 2.334, 23.842], [5.165, 8.757, 15.998], [5.699, 2.34, 22.26], [7.024, 4.122, 20.629], [0.488, 7.586, 24.22], [5.699, 9.33, 22.253], [1.86, 4.084, 22.737], [1.861, 0.583, 22.739], [0.739, 8.643, 15.652], [2.147, 6.192, 15.504], [0.51, 2.301, 16.807], [2.61, 1.586, 16.772], [7.587, 3.685, 17.846], [4.363, 6.005, 17.324], [-0.046, 8.635, 18.282], [8.908, 3.574, 15.646], [6.731, 6.218, 18.296], [5.011, 10.101, 18.593], [7.121, 5.997, 15.808], [9.128, 7.041, 16.913], [3.522, 5.043, 15.812], [1.517, 4.008, 20.708], [8.412, 5.028, 16.925], [8.43, 9.371, 19.714], [0.844, 1.877, 13.514], [4.371, 1.143, 16.418], [0.701, 2.156, 20.054], [6.221, 4.765, 13.265], [5.893, 7.116, 16.71], [9.782, 0.941, 14.075], [6.898, 8.593, 17.784], [4.08, 6.217, 12.657], [2.9, 8.843, 14.684], [9.766, 10.51, 16.663]]}, "run_times": ["melt and quench of 2 cells with the learned potential PET-MAD, 64 runs (170 atoms): 3,037 to 6,193 s each on 4 vCPUs (AMD EPYC, Intel Xeon).", "r²SCAN relaxation, 128 runs (170 atoms): 350 to 2,711 s each on 16 vCPUs (AMD EPYC, Intel Xeon).", "HSE06 single point, 4 runs (170 atoms): 1,071 to 3,193 s each on 16 vCPUs (AMD EPYC, Intel Xeon)."]}